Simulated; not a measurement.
{"series": "Al0.67Sc0.33N with 1 X on cation sites and 1 O on anion sites, in a cell of 48 formula units, stress-free", "what_changes": "the element X", "about": "These values are gathered from the members' own records, and the series may have further members that aren't given here. A pair of members is compared in the methods that have both. The methods disagree on it if two put it in opposite orders, each by more than any stated margin, and it's otherwise too close to tell if one is within that margin. Signs are counted likewise. A percentage is null where the mean size is within the margin. Agreement between methods doesn't show that they're right.", "quantities": [{"quantity": "the rock salt phase's energy over the wurtzite phase's, in meV per formula unit", "methods_and_checks": ["DFT, from structures that the learned potential PET-MAD proposed. Each semilocal functional has its own relaxations, and any other method is a single point on those of r²SCAN+rVV10. Rock salt's cations are always quasi-random. The nearest checks against measurements follow, for r²SCAN+rVV10. The dopant's share past which rock salt is lower than wurtzite, against where it first appears in films: 33% off on 4 values (mark 25%). This missed our marks. It's 49% against 35 to 40% in AlScN, 37% against 58% in ZnMgO, and 19% against 30% in AlCrN."], "members": [{"member": "Mg", "r²SCAN+rVV10": 94.0, "r²SCAN": 139.1, "PBEsol": 22.2, "LDA": -1.4, "HSE06": 103.1}, {"member": "Ca", "r²SCAN+rVV10": 112.9, "r²SCAN": 157.7, "PBEsol": 41.0, "LDA": 18.2, "HSE06": 123.1}, {"member": "Zn", "r²SCAN+rVV10": 107.2, "r²SCAN": 152.2, "PBEsol": 35.8, "LDA": 13.1, "HSE06": 116.4}, {"member": "Be", "r²SCAN+rVV10": 107.9, "r²SCAN": 152.8, "PBEsol": 34.2, "LDA": 10.5, "HSE06": 116.8}], "agreement": {"margin": 2.0, "all methods": {"on_each_member's_sign": {"agree": 3, "disagree": 0, "too_close_to_tell": 1}, "on_each_pair's_order": {"agree": 5, "disagree": 0, "too_close_to_tell": 1}}, "r²SCAN against r²SCAN+rVV10": {"on_each_member's_sign": {"agree": 4, "disagree": 0}, "on_each_pair's_order": {"agree": 5, "disagree": 0, "too_close_to_tell": 1}, "mean_difference": 44.9, "mean_absolute_difference_as_percent_of_the_mean_size": 42.6, "mean_absolute_difference_in_changes_between_members_as_percent_of_their_mean_size": 1.7}, "PBEsol against r²SCAN+rVV10": {"on_each_member's_sign": {"agree": 4, "disagree": 0}, "on_each_pair's_order": {"agree": 5, "disagree": 0, "too_close_to_tell": 1}, "mean_difference": -72.2, "mean_absolute_difference_as_percent_of_the_mean_size": 68.4, "mean_absolute_difference_in_changes_between_members_as_percent_of_their_mean_size": 12.2}, "LDA against r²SCAN+rVV10": {"on_each_member's_sign": {"agree": 3, "disagree": 0, "too_close_to_tell": 1}, "on_each_pair's_order": {"agree": 5, "disagree": 0, "too_close_to_tell": 1}, "mean_difference": -95.4, "mean_absolute_difference_as_percent_of_the_mean_size": 90.4, "mean_absolute_difference_in_changes_between_members_as_percent_of_their_mean_size": 18.5}, "HSE06 against r²SCAN+rVV10": {"on_each_member's_sign": {"agree": 4, "disagree": 0}, "on_each_pair's_order": {"agree": 5, "disagree": 0, "too_close_to_tell": 1}, "mean_difference": 9.35, "mean_absolute_difference_as_percent_of_the_mean_size": 8.9, "mean_absolute_difference_in_changes_between_members_as_percent_of_their_mean_size": 7.0}}}, {"quantity": "the wurtzite phase's gap, in eV", "methods_and_checks": ["DFT, from structures that the learned potential PET-MAD proposed. Each semilocal functional has its own relaxations, and any other method is a single point on those of r²SCAN+rVV10. The gap counts a defect's level. The nearest checks against measurements follow. The HSE06 gap, against AlScN, AlBN, AlYN and ZnMgO films: 12% off on 13 values (mark 10%); the changes are 39% off; 7 of 8 go the right way. This missed our marks."], "members": [{"member": "Mg", "r²SCAN+rVV10": 3.76, "r²SCAN": 3.81, "PBEsol": 3.26, "LDA": 3.19, "HSE06": 4.63}, {"member": "Ca", "r²SCAN+rVV10": 3.76, "r²SCAN": 3.8, "PBEsol": 3.25, "LDA": 3.19, "HSE06": 4.63}, {"member": "Zn", "r²SCAN+rVV10": 3.56, "r²SCAN": 3.6, "PBEsol": 3.1, "LDA": 3.03, "HSE06": 4.45}, {"member": "Be", "r²SCAN+rVV10": 3.7, "r²SCAN": 3.74, "PBEsol": 3.18, "LDA": 3.12, "HSE06": 4.57}], "agreement": {"margin": 0.03, "all methods": {"on_each_member's_sign": {"agree": 4, "disagree": 0}, "on_each_pair's_order": {"agree": 5, "disagree": 0, "too_close_to_tell": 1}}, "r²SCAN against r²SCAN+rVV10": {"on_each_member's_sign": {"agree": 4, "disagree": 0}, "on_each_pair's_order": {"agree": 5, "disagree": 0, "too_close_to_tell": 1}, "mean_difference": 0.0425, "mean_absolute_difference_as_percent_of_the_mean_size": 1.2, "mean_absolute_difference_in_changes_between_members_as_percent_of_their_mean_size": 4.5}, "PBEsol against r²SCAN+rVV10": {"on_each_member's_sign": {"agree": 4, "disagree": 0}, "on_each_pair's_order": {"agree": 5, "disagree": 0, "too_close_to_tell": 1}, "mean_difference": -0.497, "mean_absolute_difference_as_percent_of_the_mean_size": 13.5, "mean_absolute_difference_in_changes_between_members_as_percent_of_their_mean_size": 28.8}, "LDA against r²SCAN+rVV10": {"on_each_member's_sign": {"agree": 4, "disagree": 0}, "on_each_pair's_order": {"agree": 5, "disagree": 0, "too_close_to_tell": 1}, "mean_difference": -0.562, "mean_absolute_difference_as_percent_of_the_mean_size": 15.2, "mean_absolute_difference_in_changes_between_members_as_percent_of_their_mean_size": 22.7}, "HSE06 against r²SCAN+rVV10": {"on_each_member's_sign": {"agree": 4, "disagree": 0}, "on_each_pair's_order": {"agree": 5, "disagree": 0, "too_close_to_tell": 1}, "mean_difference": 0.875, "mean_absolute_difference_as_percent_of_the_mean_size": 23.7, "mean_absolute_difference_in_changes_between_members_as_percent_of_their_mean_size": 9.1}}}, {"quantity": "the barrier to uniform reversal by the layered hexagonal structure, in meV per formula unit", "methods_and_checks": ["DFT, from structures that the learned potential PET-MAD proposed. Each semilocal functional has its own relaxations, and any other method is a single point on those of r²SCAN+rVV10. A barrier is its top over the starting state, so it leaves out the larger climb from any lower structure on the way. Barriers have no measured values. The nearest checks against measurements follow, for r²SCAN+rVV10. The steepest slope of a uniform reversal's energy against its polarisation, in stress-free cells, against alloy films' coercive fields: 4.0 times as large on 9 values (mark 50%). This missed our marks. In clamped AlScN it's 6 times. Films switch by nuclei and moving walls. That slope's relative changes, against those of coercive fields: the changes are 39% off; 12 of 14 go the right way. This met our marks."], "members": [{"member": "Mg", "r²SCAN+rVV10": 77.7, "r²SCAN": 86.8, "PBEsol": 50.5, "LDA": 43.9, "HSE06": 76.9}, {"member": "Ca", "r²SCAN+rVV10": 84.9, "r²SCAN": 93.9, "PBEsol": 57.3, "LDA": 51.0, "HSE06": 84.4}, {"member": "Zn", "r²SCAN+rVV10": 80.8, "r²SCAN": 89.8, "PBEsol": 53.2, "LDA": 47.2, "HSE06": 79.2}, {"member": "Be", "r²SCAN+rVV10": 87.0, "r²SCAN": 96.4, "PBEsol": 57.6, "LDA": 50.6, "HSE06": 86.2}], "agreement": {"margin": 2.0, "all methods": {"on_each_member's_sign": {"agree": 4, "disagree": 0}, "on_each_pair's_order": {"agree": 5, "disagree": 0, "too_close_to_tell": 1}}, "r²SCAN against r²SCAN+rVV10": {"on_each_member's_sign": {"agree": 4, "disagree": 0}, "on_each_pair's_order": {"agree": 6, "disagree": 0}, "mean_difference": 9.12, "mean_absolute_difference_as_percent_of_the_mean_size": 11.0, "mean_absolute_difference_in_changes_between_members_as_percent_of_their_mean_size": 4.1}, "PBEsol against r²SCAN+rVV10": {"on_each_member's_sign": {"agree": 4, "disagree": 0}, "on_each_pair's_order": {"agree": 5, "disagree": 0, "too_close_to_tell": 1}, "mean_difference": -28.0, "mean_absolute_difference_as_percent_of_the_mean_size": 33.8, "mean_absolute_difference_in_changes_between_members_as_percent_of_their_mean_size": 20.6}, "LDA against r²SCAN+rVV10": {"on_each_member's_sign": {"agree": 4, "disagree": 0}, "on_each_pair's_order": {"agree": 5, "disagree": 0, "too_close_to_tell": 1}, "mean_difference": -34.4, "mean_absolute_difference_as_percent_of_the_mean_size": 41.7, "mean_absolute_difference_in_changes_between_members_as_percent_of_their_mean_size": 26.6}, "HSE06 against r²SCAN+rVV10": {"on_each_member's_sign": {"agree": 4, "disagree": 0}, "on_each_pair's_order": {"agree": 5, "disagree": 0, "too_close_to_tell": 1}, "mean_difference": -0.925, "mean_absolute_difference_as_percent_of_the_mean_size": 1.1, "mean_absolute_difference_in_changes_between_members_as_percent_of_their_mean_size": 10.3}}}, {"quantity": "the barrier on the lowest free path found, in meV per formula unit", "methods_and_checks": ["DFT, from structures that the learned potential PET-MAD proposed. Each semilocal functional has its own relaxations, and any other method is a single point on those of r²SCAN+rVV10. A barrier is its top over the starting state, so it leaves out the larger climb from any lower structure on the way. On a free path the rows of atoms needn't reverse in step, so its barrier depends on the cell's size. The main method is r²SCAN+rVV10. The other methods have only the saddle that is highest in the main one. Barriers have no measured values. The nearest checks against measurements follow, for r²SCAN+rVV10. The steepest slope of a uniform reversal's energy against its polarisation, in stress-free cells, against alloy films' coercive fields: 4.0 times as large on 9 values (mark 50%). This missed our marks. In clamped AlScN it's 6 times. Films switch by nuclei and moving walls. That slope's relative changes, against those of coercive fields: the changes are 39% off; 12 of 14 go the right way. This met our marks."], "members": [{"member": "Mg", "note": "Its own record lists a doubt. In LDA no saddle was found near the free path's top, so it has no value there.", "r²SCAN+rVV10": 66.7, "HSE06": 62.3}, {"member": "Ca", "note": "Its own record lists a doubt. In LDA no saddle was found near the free path's top, so it has no value there.", "r²SCAN+rVV10": 65.0, "r²SCAN": 62.2, "PBEsol": 61.2, "HSE06": 61.2}, {"member": "Zn", "note": "Its own record lists a doubt. In LDA no saddle was found near the free path's top, so it has no value there.", "r²SCAN+rVV10": 60.7, "r²SCAN": 59.2, "PBEsol": 55.8, "HSE06": 57.3}, {"member": "Be", "r²SCAN+rVV10": 63.9, "r²SCAN": 62.8, "PBEsol": 59.1, "HSE06": 61.7}]}, {"quantity": "the polarisation that reverses by the layered hexagonal structure, in μC/cm²", "methods_and_checks": ["DFT, from structures that the learned potential PET-MAD proposed. Each semilocal functional has its own relaxations, and any other method is a single point on those of r²SCAN+rVV10. The nearest checks against measurements follow, for r²SCAN+rVV10. The polarisation, against the remanent one of AlScN, AlBN, AlYN, AlGdN, GaScN and ZnMgO films: 7% off on 15 values (mark 10%); the changes are 37% off; 6 of 6 go the right way. This met our marks."], "members": [{"member": "Mg", "r²SCAN+rVV10": 108.3, "r²SCAN": 109.3, "PBEsol": 106.1, "LDA": 106.0}, {"member": "Ca", "r²SCAN+rVV10": 107.0, "r²SCAN": 108.0, "PBEsol": 104.8, "LDA": 104.7}, {"member": "Zn", "r²SCAN+rVV10": 108.0, "r²SCAN": 109.1, "PBEsol": 105.7, "LDA": 105.6}, {"member": "Be", "r²SCAN+rVV10": 109.9, "r²SCAN": 110.7, "PBEsol": 107.9, "LDA": 108.0}], "agreement": {"margin": 0.3, "all methods": {"on_each_member's_sign": {"agree": 4, "disagree": 0}, "on_each_pair's_order": {"agree": 5, "disagree": 0, "too_close_to_tell": 1}}, "r²SCAN against r²SCAN+rVV10": {"on_each_member's_sign": {"agree": 4, "disagree": 0}, "on_each_pair's_order": {"agree": 5, "disagree": 0, "too_close_to_tell": 1}, "mean_difference": 0.975, "mean_absolute_difference_as_percent_of_the_mean_size": 0.9, "mean_absolute_difference_in_changes_between_members_as_percent_of_their_mean_size": 10.0}, "PBEsol against r²SCAN+rVV10": {"on_each_member's_sign": {"agree": 4, "disagree": 0}, "on_each_pair's_order": {"agree": 5, "disagree": 0, "too_close_to_tell": 1}, "mean_difference": -2.18, "mean_absolute_difference_as_percent_of_the_mean_size": 2.0, "mean_absolute_difference_in_changes_between_members_as_percent_of_their_mean_size": 10.0}, "LDA against r²SCAN+rVV10": {"on_each_member's_sign": {"agree": 4, "disagree": 0}, "on_each_pair's_order": {"agree": 5, "disagree": 0, "too_close_to_tell": 1}, "mean_difference": -2.23, "mean_absolute_difference_as_percent_of_the_mean_size": 2.1, "mean_absolute_difference_in_changes_between_members_as_percent_of_their_mean_size": 16.7}}}]}